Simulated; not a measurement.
{"formula": "Ni9O10", "space_group": "P-1", "property": "lattice thermal conductivity", "of": {"temperature_K": 300}, "method": {"name": "the phonons' Boltzmann equation with three-phonon, four-phonon and isotope scattering but none by spins, and wave-like tunnelling between branches, on forces from r²SCAN+U", "program": "The DFT code, phono3py 4.13 and FourPhonon 1.3, with our own scripts for the force constants", "known_error": "In our test of r²SCAN near 300 K on 44 crystals that are bonded in three dimensions, it lay typically 13% above single crystals' measured values and 50% above polycrystals', and one in ten was off by a factor of 2. None of those was a metal or a magnet, or held hydrogen."}, "notes": ["The conductivity is a mean over directions, for the perfect lattice as it is at 0 K, whether or not that survives to this temperature.", "The force constants were fitted to the forces in 70 randomly displaced supercells, with Born charges found by perturbation theory with PBEsol+U, on the crystal as relaxed in that, with a U of 6.2 eV on Ni.", "The forces are those of the antiferromagnetic state that was calculated, at 0 K. Heat that the spins carry is left out, and so is their scattering of phonons. That scattering would lower the lattice's part, above all where the spins are disordered. In our test at 300 K, MnF₂, MnO and MnTe, and NiO and Fe₂O₃ with a U, came out at 0.7 to 1.4 times their measured conductivities, but Cr₂O₃ at 3.4 times.", "The strongest bonds set the cubic forces' share, which says little of a loosely held atom.", "The carriers' medians are weighted by the heat that each mode carries, and that of the free path needn't be the product of the other two. These medians follow whichever modes still carry the heat, so more scattering can raise them.", "Branches are counted from the lowest at each wavevector.", "The phonons' mesh has 343 wavevectors, and a listed mode's share of the heat is that of all its equivalent wavevectors together. The modes nearest Γ also stand for the longer waves that the mesh misses, so their shares, and those of the lowest frequencies, depend on the mesh.", "Tunnelling between branches is in the conductivity, and is left out of the shares of the heat and of the medians.", "This cell is nearly made up of copies of a smaller one, whose branches it folds together, so tunnelling's share isn't settled. In our test, on structures that a learned potential relaxed and with its forces, practically pure MgO, Si and AlN in cells of 16 to 64 atoms got 11 to 25% less conductivity than in their own cells, and up to 22% of it counted as tunnelling, against under 1%.", "An element's sites are numbered in the order in which the structure lists them.", "The heat capacity and the diffusivity too are the vibrations' alone.", "Wavevectors q are in the reciprocal axes of the conventional cell.", "The remaining notes are on the crystal's structure and ground state.", "In our tests on oxides of divalent Mn or Ni, the gap in r²SCAN with a U was mostly too narrow, by up to 1.8 eV.", "r²SCAN+U can choose the wrong magnetic order, or give one to a crystal that really has none."], "structure": {"cell": {"a": 5.072, "b": 5.848, "c": 6.625, "alpha": 102.81, "beta": 98.16, "gamma": 106.9}, "sites": [["Ni", "1a", 0, 0, 0], ["Ni", "2i", 0.1989, 0.8934, 0.392], ["Ni", "2i", 0.2031, 0.4035, 0.3935], ["Ni", "2i", 0.39, 0.7949, 0.7991], ["Ni", "2i", 0.4024, 0.3036, 0.8047], ["O", "2i", 0.1105, 0.9421, 0.7017], ["O", "2i", 0.1192, 0.4616, 0.6889], ["O", "2i", 0.3277, 0.8868, 0.1137], ["O", "2i", 0.3316, 0.3349, 0.1085], ["O", "2i", 0.4974, 0.2462, 0.5053]], "relaxed_in": "r²SCAN+U (U = 2.4 eV on Ni)", "starting_structure": "a calculated one from the Materials Project"}, "values": {"conductivity_W_per_m_K": 12, "conductivity_by_axis_W_per_m_K": {"a": 13, "b": 13, "c": 11}, "isotopically_pure_conductivity_W_per_m_K": 12, "conductivity_in_100_nm_grains_W_per_m_K": 7.4, "conductivity_by_axis_within_one_100_nm_grain_W_per_m_K": {"a": 7.9, "b": 8.0, "c": 6.6}, "frequency_below_which_heat_is_carried_in_100_nm_grains_cm-1": {"50%": 106, "90%": 224}, "percent_of_heat_by_the_lowest_three_branches_in_100_nm_grains": 73, "lattice_thermal_diffusivity_mm2_per_s": 3.5, "isochoric_heat_capacity_MJ_per_m3_K": 3.48, "heat_carriers": {"median_free_path_nm": 59, "median_speed_km_per_s": 3.7, "median_lifetime_ps": 14, "percent_of_heat_capacity_that_carries_half_the_heat": 0.74}, "frequency_below_which_heat_is_carried_cm-1": {"50%": 83, "90%": 178}, "percent_of_heat_by_frequency_cm-1": {"0 to 50": 18, "50 to 75": 23, "75 to 100": 21, "100 to 125": 14, "125 to 150": 9, "150 to 175": 4, "175 to 200": 2, "200 to 225": 2, "225 to 250": 2, "over 250": 4}, "percent_of_heat_by_branch": {"1": 39, "2": 20, "3": 24, "4": 3, "5": 2, "6": 1, "7 to 57": 11}, "modes_that_carry_the_most_heat": [{"branch": 3, "at": "q = (0, 1/7, −1/7)", "equivalent_wavevectors": 2, "frequency_cm-1": 68, "speed_km_per_s": 6.8, "lifetime_ps": 38, "percent_of_heat": 3.4}, {"branch": 1, "at": "q = (0, 1/7, 0)", "equivalent_wavevectors": 2, "frequency_cm-1": 33, "speed_km_per_s": 3.7, "lifetime_ps": 100, "percent_of_heat": 2.9}, {"branch": 2, "at": "q = (1/7, −1/7, 0)", "equivalent_wavevectors": 2, "frequency_cm-1": 42, "speed_km_per_s": 3.8, "lifetime_ps": 80, "percent_of_heat": 2.7}, {"branch": 3, "at": "q = (1/7, 0, 0)", "equivalent_wavevectors": 2, "frequency_cm-1": 71, "speed_km_per_s": 6.9, "lifetime_ps": 21, "percent_of_heat": 2.3}, {"branch": 2, "at": "q = (1/7, −1/7, 1/7)", "equivalent_wavevectors": 2, "frequency_cm-1": 50, "speed_km_per_s": 3.7, "lifetime_ps": 74, "percent_of_heat": 1.9}, {"branch": 1, "at": "q = (1/7, 0, 0)", "equivalent_wavevectors": 2, "frequency_cm-1": 37, "speed_km_per_s": 3.7, "lifetime_ps": 56, "percent_of_heat": 1.8}, {"branch": 3, "at": "q = (1/7, 0, −1/7)", "equivalent_wavevectors": 2, "frequency_cm-1": 75, "speed_km_per_s": 6.6, "lifetime_ps": 19, "percent_of_heat": 1.7}, {"branch": 1, "at": "q = (0, 0, 1/7)", "equivalent_wavevectors": 2, "frequency_cm-1": 29, "speed_km_per_s": 3.8, "lifetime_ps": 64, "percent_of_heat": 1.6}], "heat_capacity_weighted_anharmonic_linewidth_percent_of_frequency": 1.4, "cubic_forces_at_classical_thermal_displacements_percent_of_harmonic": 17, "four_phonon_percent_of_heat_carrying_phonons_scattering": 3, "tunnelling_percent_of_conductivity": null}, "ground_state": {"method": "r²SCAN+U", "program": "dft", "energy_above_hull_meV_per_atom": 42, "magnetic_order": "antiferromagnetic"}, "notes_on_the_results": {"notes": ["The conductivity would be 4% higher without four-phonon scattering, and unchanged in the relaxation-time approximation.", "Our own correction for the longest sound waves, which phono3py's mesh samples poorly, gives 15% of the conductivity.", "The grains' walls are taken to scatter every phonon. The conductivity in grains includes 0.58 W/(m K) of tunnelling, which was calculated again with the walls' scattering added to the modes' widths. The values by axis within one grain include tunnelling.", "Tunnelling isn't calculated again for the mean values without four-phonon scattering and with one isotope of each element, but is held at 0.58 W/(m K).", "By the fitted force constants, the lowest optical mode at Γ is 155 cm⁻¹, with 90% of its kinetic energy on Ni (33% on Ni1 and 30% on Ni2) and 10% on O; and the lowest mode of the waves that double the cell, at q = (0, 0, 1/2), is 88 cm⁻¹, moving the atoms mostly along b, with 80% of its kinetic energy on Ni (31% on Ni2 and 28% on Ni3) and 20% on O. A mode can be low because its atoms are heavy, so these shares needn't show which atom is held most loosely.", "A separate calculation of its harmonic spectrum, by frozen waves, found no imaginary mode at its own wavevectors."]}, "run_times": {"this_property": ["Drawing of randomly displaced supercells: 5 s on 4 vCPUs (AMD EPYC).", "r²SCAN+U single point, 36 runs (spin-polarised): from 95 s (114 atoms, 2×2×2 k-mesh) to 8.4 min (190 atoms, 8 k-points) on 16 vCPUs, summing to 2.4 h.", "r²SCAN+U single point, 32 runs (spin-polarised): from 6 s (114 atoms, 2×2×2 k-mesh) to 11 s (190 atoms, 8 k-points) on one H100 GPU, summing to 4.5 min.", "r²SCAN+U single point, 6 runs (114 atoms, spin-polarised): from 5.5 min (8 k-points) to 15 min (2×2×2 k-mesh) on 4 vCPUs, summing to 46 min.", "PBEsol+U single point (38 atoms, 30 k-points, spin-polarised): 87 s on 4 vCPUs (Intel Xeon Platinum 8488C).", "PBEsol+U single point (38 atoms, 30 k-points, spin-polarised): 14 s on 16 vCPUs (Intel Xeon).", "PBEsol+U single point (38 atoms, 128 k-points, spin-polarised): 4 s on one H100 GPU.", "PBEsol+U search for the lowest filling of the orbitals (38 atoms, 9 k-points, spin-polarised, light settings): 29 s on 4 vCPUs (AMD EPYC 9R45).", "PBEsol+U relaxation (38 atoms, 50 k-points, spin-polarised, 6 steps): 74 s on 16 vCPUs (Intel Xeon).", "PBEsol+U single point with band energies, 2 runs (38 atoms, 128 k-points, spin-polarised): 58 s (bands at 59 k-points) and 1.7 min (bands at 205 k-points) on 16 vCPUs (AMD EPYC).", "PBEsol+U single point with band energies (38 atoms, 128 k-points, bands at 30 k-points, spin-polarised): 1.8 min on 4 vCPUs (AMD EPYC 9R45).", "PBEsol+U DFPT permittivity and Born charges with their ground state (38 atoms, 128 k-points, 128-point k-mesh for the field's response in a reduced basis, spin-polarised): 20 min on one H100 GPU.", "phono3py and FourPhonon, phonon Boltzmann transport with three-phonon scattering and randomly sampled four-phonon processes, after a fit of force constants to given forces (19 atoms, 343 three-phonon q-points): 14 min on 16 vCPUs (Intel Xeon).", "Together these used 47 vCPU-hours and 25 min of an H100."]}}